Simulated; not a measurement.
{"formula": "Mg5Si2O8F2", "space_group": "P2_1/c", "property": "dielectric response", "method": {"name": "r²SCAN perturbation theory, at 0 K", "program": "dft", "known_error": "In our tests against measurements, in r²SCAN, electronic permittivities of main-group and closed-shell compounds were typically 4% too high (65 crystals), and static ones under 20 were 4% off (85, mostly measured at room temperature)."}, "notes": ["The indices and the reflectance, at normal incidence, hold well below the gap and above the vibrations, and the polarisability is by Clausius and Mossotti's relation. A single permittivity is a mean over directions, and the single index and the reflectance follow from the mean electronic permittivity. The principal indices are listed lowest first, and the birefringence is their spread.", "Tensors have x along a and y in the plane of a and b, and a Born tensor is that of the atom at its site's listed position, with a row for each direction of the field. An element's sites are numbered in the structure's order.", "The listed frequencies are harmonic, at Γ and transverse, with each degenerate set given once. Stability away from Γ wasn't calculated.", "The remaining notes are on the crystal's structure and ground state.", "The gap in r²SCAN is typically 20 to 30% too narrow, by our tests."], "values": {"static_permittivity": 6.56, "electronic_permittivity": 2.56, "ionic_permittivity": 4.0, "refractive_index": 1.6, "principal_refractive_indices": [1.586, 1.597, 1.616], "birefringence": 0.03, "reflectance_below_the_gap": 0.053, "electronic_polarisability_Å3_per_formula_unit": 14.5, "static_permittivity_tensor": [[6.44, 0, 0.05], [0, 6.61, 0], [0.05, 0, 6.63]], "electronic_permittivity_tensor": [[2.53, 0, 0.02], [0, 2.61, 0], [0.02, 0, 2.54]], "born_charges_e": [{"site": "Mg1", "mean": 1.96, "tensor": [[1.73, -0.09, 0.23], [0, 2.19, 0.01], [0.24, -0.12, 1.95]]}, {"site": "Mg2", "mean": 2.09, "tensor": [[2.01, -0.05, -0.18], [0.01, 2.04, 0], [-0.17, 0.04, 2.21]]}, {"site": "Mg3", "mean": 2.05, "tensor": [[2.23, 0.12, 0.06], [0.01, 2.01, 0.02], [0.05, 0.04, 1.92]]}, {"site": "Si", "mean": 2.85, "tensor": [[2.69, 0.03, 0.14], [0.01, 3.11, 0.02], [0.07, 0.01, 2.73]]}, {"site": "O1", "mean": -1.7, "tensor": [[-1.96, 0.13, 0.1], [0.06, -1.62, -0.07], [0.1, -0.07, -1.53]]}, {"site": "O2", "mean": -1.73, "tensor": [[-1.41, 0.01, -0.06], [0.02, -2.38, 0], [-0.06, 0, -1.41]]}, {"site": "O3", "mean": -1.69, "tensor": [[-1.47, -0.09, 0.13], [-0.07, -1.61, 0.04], [0.18, 0.1, -1.99]]}, {"site": "O4", "mean": -1.7, "tensor": [[-1.76, -0.1, -0.33], [-0.07, -1.61, -0.07], [-0.35, -0.1, -1.72]]}, {"site": "F", "mean": -1.14, "tensor": [[-1.19, 0.16, 0.03], [0.15, -1.04, 0.09], [0.06, 0.11, -1.18]]}], "infrared_active_frequencies_cm-1": [153, 161, 175, 194, 199, 218, 226, 234, 247, 264, 270, 277, 286, 299, 301, 306, 309, 324, 335, 336, 356, 366, 371, 385, 387, 391, 401, 402, 407, 416, 424, 455, 460, 473, 475, 480, 498, 538, 544, 548, 564, 610, 639, 847, 849, 880, 900, 926, 959, 976, 989], "permittivity_that_each_adds": [0.09, 0.05, 0.01, 0.02, 0.08, 0.06, 0.01, 0.0, 0.02, 0.0, 0.12, 0.02, 0.1, 0.02, 0.03, 0.0, 0.11, 0.05, 0.08, 0.46, 0.27, 0.0, 0.28, 0.15, 0.03, 0.24, 0.42, 0.1, 0.0, 0.22, 0.03, 0.1, 0.0, 0.12, 0.0, 0.06, 0.05, 0.03, 0.0, 0.05, 0.01, 0.09, 0.0, 0.0, 0.01, 0.15, 0.12, 0.0, 0.0, 0.12, 0.0], "other_optical_frequencies_cm-1": [156, 156, 181, 185, 201, 214, 222, 224, 235, 253, 260, 266, 281, 288, 303, 321, 326, 332, 340, 347, 351, 369, 380, 381, 390, 392, 420, 421, 428, 439, 449, 458, 477, 484, 550, 567, 578, 582, 610, 637, 845, 857, 874, 875, 934, 942, 974, 984], "highest_polar_longitudinal_frequency_cm-1": 1065}, "measured": ["Measured: refractive index 1.612 (at 589 nm, greatest principal value).", "Measured: refractive index 1.634 (chondrodite, at 589 nm, greatest principal value).", "Measured: size of the birefringence 0.03 (chondrodite)."], "structure": {"cell": {"a": 7.784, "b": 4.726, "c": 10.232, "beta": 109.22}, "sites": [["Mg", "2a", 0, 0, 0], ["Mg", "4e", 0.1983, 0.0077, 0.3282], ["Mg", "4e", 0.4202, 0.0077, 0.1128], ["Si", "4e", 0.2041, 0.5768, 0.1443], ["O", "4e", 0.026, 0.725, 0.1678], ["O", "4e", 0.2066, 0.2353, 0.1453], ["O", "4e", 0.2079, 0.7218, 0.9991], ["O", "4e", 0.3762, 0.731, 0.2604], ["F", "4e", 0.3944, 0.2235, 0.9399]], "relaxed_in": "r²SCAN", "starting_structure": "a measured one from the Crystallography Open Database"}, "ground_state": {"method": "r²SCAN", "program": "dft", "energy_above_hull_meV_per_atom": 0, "magnetic_order": "none"}, "notes_on_the_results": {"notes": ["Of the 4.00 that the ions add to the mean permittivity, 0.46 comes from the vibration at 336 cm⁻¹ (kinetic energy 48% Mg, 30% O and 21% F) and 0.42 from that at 401 cm⁻¹ (51% Mg, 30% O and 18% F). The lowest vibration that adds 0.1 or more is at 270 cm⁻¹ (59% Mg, 15% O, 14% Si and 11% F), and adds 0.12. The polar vibrations' mean frequency, weighted by what each adds and taken over inverse squares, is 355 cm⁻¹. That leaves out those under 161 cm⁻¹, which together add only 0.09.", "The lowest optical vibration's kinetic energy is 39% Mg, 27% F and 24% O, and the highest one's 54% O and 45% Si.", "The structure's symmetry forbids piezoelectricity."]}, "run_times": {"this_property": ["r²SCAN DFPT Γ-point phonons, permittivity and Born charges with their ground state (34 atoms, 32 k-points, further k-points of its own for the field's response): 88 s on 16 vCPUs (AMD EPYC)."]}}